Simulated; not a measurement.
{"material": "amorphous SiO₂/largely crystalline HfO₂ with an oxide layer of 75% Dy and 25% Lu", "family": "dipole layers between amorphous silica and largely crystalline hafnia", "design": {"dopant": "Dy", "codopant": "Lu", "share": 25}, "added_cations_1e14_per_cm2": {"Dy": 5.44, "Lu": 1.81}, "method": "Learned potentials made this structure. NEP89 quenched the two films, and PET-MAD relaxed them, and then, with every mass set to 25 u, melted the middle of the stack at 5000 K, held it at 3200 K for 4.5 ps, cooled it to 1400 K in 9 ps and then to 100 K, and relaxed it. r²SCAN in our DFT code at 500 eV (PAW, Γ point, dipole correction) then relaxed it for up to 12 steps, towards 0.12 eV/Å. Atoms tagged 0 stayed where the potentials put them, and those tagged 2 moved as one body. The undoped stacks' and crystalline oxides' values were calculated beforehand in our DFT code, with the same PAW files. A threshold shift is the vacuum step of a blank, which is the same stack with a layer of HfO₂, less this stack's. The learned potential is poor for open 4f shells, so it melted Y in place of Dy, and only the DFT relaxation tells the two apart. There Dy is trivalent, with its 4f electrons held in the core, so their levels are left out of the gap.", "check_against_measurements": "This method missed its check: for six elements, differences between mean shifts were 0.32 V off, where 0.25 was allowed and predicting no change gives 0.44. That supports a large change's direction, and not its size. The other quantities are unchecked. Measured with Dy alone, in other stacks: about −0.25 V from a 1 nm cap, of which an unknown share reached the interface (Van Elshocht et al., Journal of Vacuum Science and Technology B 27, 209, 2009). No measured shift was compared for Lu.", "limits": "There is no silicon channel, gate metal or fixed charge, and the layer was put at the interface by hand. The potentials have no explicit long-range electrostatics. PET-MAD's energies favour large dipoles more than r²SCAN's do, so it probably exaggerates differences between layers. The slab's free faces can set its gap. The melt's height is fixed by an assumed volume for each oxide, which the added thickness mostly repeats.", "note": "This is one small glass. Its step scatters from glass to glass by 0.6 to 1.2 V, depending on the layer, so only the mean of many is a prediction. A state's shares are as our DFT code divides it among the atoms, and another division would give other shares.", "caution": "Some of these results are doubtful; see the notes after them.", "zero_of_the_shifts": "The blank only adds HfO₂ to HfO₂, which should shift nothing, yet its vacuum step lies 0.26 ± 0.05 V from that of the stack with no layer, for an unknown cause. So the zero of these shifts is unsure by about that much, and those from the blank were mostly more negative than the measured ones.", "threshold_shift_of_all_cells_V": {"mean": -0.38, "standard_error": 0.07, "cells": 128, "mean_from_the_stack_with_no_layer": -0.116}, "r2SCAN": {"vacuum_step_hafnia_less_silica_eV": -1.251, "slab_gap_eV": 4.548, "highest_filled_state_shares": {"Si": 0.0, "O": 0.95, "Hf": 0.04, "Dy": 0.0, "Lu": 0.0}, "lowest_empty_state_shares": {"Si": 0.0, "O": 0.39, "Hf": 0.6, "Dy": 0.0, "Lu": 0.0}, "threshold_shift_V": -0.832, "largest_force_left_eV_per_angstrom": 0.119, "dopants": {"Dy": {"effective_coordination_number": 5.32, "oxygen_bond_angstrom": 2.281, "share_of_its_oxygens_on_Si": 0.54, "share_of_its_oxygens_on_Hf": 0.5}, "Lu": {"effective_coordination_number": 5.47, "oxygen_bond_angstrom": 2.21, "share_of_its_oxygens_on_Si": 0.83, "share_of_its_oxygens_on_Hf": 0.25}}, "Si_O_Si_bridges": 39, "oxygens_on_one_Si": 18, "O_O_bonds": 0}, "structure_from_the_learned_potentials": {"cell_angstrom": [10.5, 10.5, 29.0], "elements": "Si Si Si O O Si O Si O O O O O Si O Si O Si O O O Si O O Si O O O O O Si Si Si O Si Si O Si O O O O Si O Si O O O O O Si Si O O O Si Si O O O Si O O Si O O O O O O O O Hf O O O Hf O O O O O O O O O O O Hf Hf O O O O Hf O Hf Hf Hf Hf Hf O O O O Hf O Hf O Hf Hf O O O O Hf O O Hf O Hf Hf Hf O O Hf Hf O Hf Hf O O O O Hf O O O O O O O O O Dy Dy Lu O Dy O O O O O O O Dy Dy O O Dy O Lu O", "tags": "10000010011110101010001000001111110011000001101000111111111011110110100012221221221222211111122111212121121212221121112221122111221221211122122111111111111111111111", "positions_angstrom": [[5.28, 8.65, 11.871], [4.351, 6.326, 8.811], [2.448, 8.462, 7.962], [2.838, 4.144, 6.122], [7.627, 9.33, 5.264], [5.653, 1.527, 7.711], [5.111, 0.796, 9.037], [7.677, 0.293, 5.959], [6.146, 0.677, 6.392], [2.992, 5.55, 16.191], [7.963, 6.126, 14.963], [3.789, 6.298, 10.32], [4.026, 7.73, 12.532], [7.079, 5.138, 6.064], [8.128, 10.467, 11.767], [1.261, 4.443, 6.372], [1.448, 3.957, 10.631], [0.442, 7.311, 6.313], [4.885, 8.959, 10.325], [1.574, 8.473, 6.578], [0.241, 3.421, 5.571], [9.214, 2.897, 5.887], [8.609, 1.087, 16.677], [8.537, 1.519, 5.228], [8.112, 7.9, 5.894], [5.745, 7.101, 8.652], [7.882, 7.853, 7.515], [10.353, 6.924, 7.763], [9.424, 4.148, 9.751], [0.185, 10.103, 11.528], [0.002, 7.625, 9.252], [9.313, 10.178, 10.621], [3.078, 0.196, 15.404], [0.314, 6.27, 10.161], [7.291, 6.694, 8.504], [4.309, 4.074, 6.8], [7.583, 2.069, 13.529], [8.095, 0.554, 13.315], [3.362, 9.729, 8.31], [4.557, 2.524, 7.113], [8.149, 4.062, 5.503], [8.451, 0.153, 7.376], [8.473, 1.536, 8.245], [9.402, 8.723, 9.815], [4.11, 10.229, 9.673], [7.405, 5.312, 7.656], [1.401, 8.446, 9.207], [3.285, 7.091, 7.876], [7.002, 2.208, 8.315], [9.685, 7.836, 5.46], [4.045, 0.698, 12.462], [8.25, 4.877, 10.654], [8.004, 6.354, 9.901], [4.457, 4.967, 12.502], [6.905, 4.04, 10.834], [9.105, 1.124, 18.261], [10.485, 9.409, 13.002], [9.147, 0.96, 9.635], [7.234, 10.29, 14.457], [4.376, 4.826, 8.235], [3.677, 6.248, 11.91], [4.276, 1.043, 16.196], [3.343, 0.412, 10.976], [0.467, 4.625, 9.554], [0.984, 4.418, 7.991], [5.22, 10.1, 12.612], [9.699, 0.191, 13.803], [9.368, 2.627, 7.485], [4.509, 2.25, 12.45], [7.318, 6.586, 5.33], [1.026, 5.926, 5.734], [5.529, 4.662, 5.875], [1.125, 10.083, 19.643], [3.778, 6.424, 21.95], [6.265, 1.178, 23.709], [3.778, 9.923, 21.951], [6.188, 3.093, 19.522], [6.307, 6.424, 21.752], [1.06, 6.42, 21.773], [9.195, 8.469, 15.832], [6.264, 4.675, 23.706], [3.465, 1.17, 23.77], [5.239, 1.183, 20.019], [8.705, 8.172, 23.772], [1.019, 4.67, 23.729], [6.265, 8.18, 23.702], [9.034, 2.917, 21.957], [5.473, 9.964, 18.035], [6.605, 9.739, 19.675], [6.313, 5.583, 16.071], [5.146, 8.092, 20.021], [9.84, 2.59, 18.42], [0.627, 6.278, 15.001], [6.307, 9.931, 21.748], [2.316, 6.421, 23.352], [7.567, 4.684, 19.846], [1.035, 6.356, 19.659], [8.958, 4.452, 18.342], [10.152, 1.169, 22.252], [9.463, 6.587, 16.263], [7.558, 9.922, 23.337], [2.793, 9.694, 18.544], [1.061, 9.922, 21.771], [7.765, 6.016, 17.536], [4.586, 2.964, 18.193], [2.316, 2.92, 23.352], [1.648, 0.603, 15.983], [10.149, 4.669, 22.255], [7.221, 3.238, 17.734], [7.557, 6.422, 23.339], [2.316, 9.921, 23.353], [9.034, 9.92, 21.955], [10.267, 4.622, 20.061], [2.401, 1.423, 19.505], [6.309, 2.92, 21.749], [1.09, 2.935, 19.619], [2.203, 6.012, 12.577], [2.67, 6.75, 18.614], [7.557, 2.918, 23.338], [3.465, 8.171, 23.768], [4.896, 4.674, 22.233], [1.28, 4.41, 15.877], [3.507, 4.816, 18.34], [1.062, 2.915, 21.77], [3.78, 2.922, 21.953], [6.531, 6.453, 19.564], [3.992, 0.945, 18.34], [5.027, 4.713, 20.047], [4.895, 8.175, 22.231], [4.897, 1.173, 22.232], [7.66, 8.104, 19.467], [1.021, 8.172, 23.729], [8.703, 4.668, 23.77], [2.311, 4.603, 19.949], [10.15, 8.171, 22.254], [5.245, 6.092, 17.891], [10.489, 1.176, 20.259], [0.366, 8.235, 20.1], [1.021, 1.173, 23.729], [8.707, 1.168, 23.771], [3.351, 9.082, 15.731], [9.035, 6.421, 21.96], [3.464, 4.673, 23.767], [6.069, 3.873, 15.042], [7.348, 8.099, 14.192], [2.773, 7.312, 14.623], [10.21, 10.315, 15.946], [9.81, 4.426, 16.398], [2.605, 3.58, 12.39], [5.476, 7.167, 15.285], [10.28, 6.257, 18.108], [1.862, 3.617, 17.686], [8.818, 5.138, 12.153], [6.583, 7.856, 12.204], [10.229, 10.396, 18.151], [3.105, 0.532, 13.771], [6.672, 1.894, 15.838], [10.451, 6.254, 12.752], [1.502, 3.552, 14.16], [7.845, 0.853, 19.243], [4.143, 8.156, 17.745], [1.244, 8.841, 13.795], [6.224, 3.623, 12.742], [9.421, 8.166, 12.911]]}, "structure_after_r2SCAN": {"cell_angstrom": [10.5, 10.5, 29.0], "elements": "Si Si Si O O Si O Si O O O O O Si O Si O Si O O O Si O O Si O O O O O Si Si Si O Si Si O Si O O O O Si O Si O O O O O Si Si O O O Si Si O O O Si O O Si O O O O O O O O Hf O O O Hf O O O O O O O O O O O Hf Hf O O O O Hf O Hf Hf Hf Hf Hf O O O O Hf O Hf O Hf Hf O O O O Hf O O Hf O Hf Hf Hf O O Hf Hf O Hf Hf O O O O Hf O O O O O O O O O Dy Dy Lu O Dy O O O O O O O Dy Dy O O Dy O Lu O", "tags": "10000010011110101010001000001111110011000001101000111111111011110110100012221221221222211111122111212121121212221121112221122111221221211122122111111111111111111111", "positions_angstrom": [[5.385, 8.652, 11.821], [4.351, 6.326, 8.811], [2.448, 8.462, 7.962], [2.838, 4.144, 6.122], [7.627, 9.33, 5.264], [5.653, 1.527, 7.711], [5.169, 0.752, 9.019], [7.677, 0.293, 5.959], [6.146, 0.677, 6.392], [3.248, 5.812, 15.885], [8.418, 6.257, 14.671], [3.764, 6.316, 10.292], [4.135, 7.74, 12.493], [7.079, 5.138, 6.064], [8.211, 10.405, 11.664], [1.261, 4.443, 6.372], [1.423, 3.947, 10.632], [0.442, 7.311, 6.313], [4.92, 8.934, 10.29], [1.574, 8.473, 6.578], [0.241, 3.421, 5.571], [9.214, 2.897, 5.887], [8.999, 1.185, 16.356], [8.537, 1.519, 5.228], [8.112, 7.9, 5.894], [5.745, 7.101, 8.652], [7.882, 7.853, 7.515], [10.353, 6.924, 7.763], [9.418, 4.131, 9.698], [0.313, 10.129, 11.358], [0.017, 7.597, 9.25], [9.397, 10.172, 10.518], [3.436, 0.313, 15.203], [0.292, 6.237, 10.158], [7.291, 6.694, 8.504], [4.309, 4.074, 6.8], [7.779, 2.184, 13.275], [8.223, 0.652, 13.137], [3.362, 9.729, 8.31], [4.557, 2.524, 7.113], [8.149, 4.062, 5.503], [8.451, 0.153, 7.376], [8.473, 1.536, 8.245], [9.424, 8.726, 9.735], [4.152, 10.204, 9.643], [7.405, 5.312, 7.656], [1.424, 8.402, 9.221], [3.285, 7.091, 7.876], [7.002, 2.208, 8.315], [9.685, 7.836, 5.46], [4.246, 0.783, 12.317], [8.202, 4.865, 10.517], [8.067, 6.394, 9.867], [4.495, 5.0, 12.439], [6.807, 4.11, 10.538], [9.514, 1.198, 17.924], [10.636, 9.471, 12.842], [9.211, 0.99, 9.596], [7.359, 10.458, 14.312], [4.376, 4.826, 8.235], [3.695, 6.276, 11.872], [4.705, 1.121, 15.893], [3.418, 0.445, 10.918], [0.46, 4.617, 9.541], [0.984, 4.418, 7.991], [5.346, 10.123, 12.518], [9.806, 0.261, 13.583], [9.368, 2.627, 7.485], [4.754, 2.309, 12.241], [7.318, 6.586, 5.33], [1.026, 5.926, 5.734], [5.529, 4.662, 5.875], [1.566, 10.135, 19.273], [4.246, 6.484, 21.594], [6.733, 1.238, 23.353], [4.246, 9.984, 21.595], [6.643, 3.136, 19.191], [6.776, 6.485, 21.396], [1.529, 6.48, 21.417], [9.454, 8.661, 15.64], [6.732, 4.736, 23.35], [3.934, 1.23, 23.413], [5.671, 1.222, 19.683], [9.173, 8.232, 23.416], [1.488, 4.731, 23.373], [6.733, 8.241, 23.346], [9.503, 2.977, 21.601], [5.923, 10.019, 17.68], [7.051, 9.799, 19.32], [6.798, 5.668, 15.841], [5.63, 8.159, 19.662], [10.281, 2.654, 18.076], [0.835, 6.455, 14.787], [6.775, 9.991, 21.392], [2.785, 6.482, 22.996], [8.013, 4.74, 19.544], [1.547, 6.422, 19.327], [9.402, 4.506, 18.043], [10.62, 1.229, 21.896], [9.789, 6.81, 16.086], [8.026, 9.982, 22.981], [3.253, 9.713, 18.218], [1.53, 9.982, 21.415], [8.212, 6.14, 17.322], [5.051, 2.997, 17.855], [2.785, 2.98, 22.996], [2.09, 0.746, 15.941], [10.618, 4.729, 21.899], [7.658, 3.359, 17.413], [8.026, 6.482, 22.983], [2.785, 9.982, 22.997], [9.502, 9.98, 21.599], [10.736, 4.695, 19.711], [2.834, 1.466, 19.178], [6.778, 2.98, 21.393], [1.534, 2.981, 19.282], [2.207, 6.118, 12.482], [3.22, 6.807, 18.376], [8.026, 2.979, 22.982], [3.933, 8.232, 23.412], [5.364, 4.734, 21.877], [1.574, 4.601, 15.704], [3.97, 4.86, 18.066], [1.53, 2.976, 21.414], [4.248, 2.983, 21.597], [6.993, 6.526, 19.251], [4.416, 0.968, 18.029], [5.474, 4.753, 19.719], [5.363, 8.235, 21.875], [5.366, 1.234, 21.876], [8.131, 8.182, 19.136], [1.489, 8.233, 23.373], [9.172, 4.729, 23.414], [2.78, 4.635, 19.647], [10.619, 8.232, 21.898], [5.695, 6.091, 17.595], [10.93, 1.235, 19.901], [0.823, 8.285, 19.734], [1.49, 1.233, 23.373], [9.176, 1.228, 23.415], [3.708, 9.194, 15.417], [9.503, 6.481, 21.604], [3.932, 4.733, 23.411], [6.382, 4.009, 14.826], [7.637, 8.274, 14.054], [2.784, 7.484, 14.41], [10.658, 10.43, 15.621], [10.092, 4.545, 16.097], [2.755, 3.538, 12.256], [6.016, 7.378, 15.284], [10.878, 6.279, 17.715], [2.299, 3.706, 17.381], [8.616, 5.008, 12.088], [6.7, 7.873, 12.141], [10.612, 10.447, 17.824], [3.276, 0.744, 13.608], [6.978, 1.982, 15.611], [10.388, 6.032, 12.741], [1.649, 3.7, 13.998], [8.252, 0.981, 18.925], [4.638, 8.182, 17.315], [1.34, 9.205, 13.858], [6.416, 3.772, 12.57], [9.735, 8.116, 12.733]]}, "notes_on_the_results": {"known_limit": "Where our DFT code holds a lanthanide's 4f shell in the core, it uses pslibrary's PAW files with an added f projector. That projector was set by agreement with VASP, so a repeat in VASP isn't wholly independent. "}, "run_times": ["melt and quench of 2 cells with the learned potential PET-MAD, 64 runs (164 atoms): 1,991 to 6,834 s each on 4 vCPUs (AMD EPYC, Intel Xeon).", "r²SCAN relaxation in our DFT code, 128 runs (164 atoms): 151 to 884 s each on 16 vCPUs (AMD EPYC, Intel Xeon).", "HSE06 single point in our DFT code, 4 runs (164 atoms): 485 to 964 s each on 16 vCPUs (AMD EPYC, Intel Xeon)."]}